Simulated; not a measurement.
{"formula": "Pt7Ga", "space_group": "Fm-3m", "property": "optical response and colour of a metal", "method": {"name": "r²SCAN", "program": "dft", "known_error": "In our tests on 21 metals, its reflectance near 633 nm missed the measured one by 4 percentage points in the median, but by 19 to 28 in copper, TiN and AuAl₂, and in an earlier test by 38 in VN."}, "notes": ["The spectrum is that of independent particles, without local fields or spin–orbit coupling. The free electrons' damping isn't calculated, but taken as 0.1 eV. The transitions between bands are smeared by 0.1 eV, and their lifetimes, which would smooth peaks and dips, are left out.", "A reflectance is a flat surface's at normal incidence, and the colour is that of its mirror reflection in daylight. They and ε are means over polarisations. The film is free-standing and has that mean ε, and the sunlight is AM1.5G. The sphere is far smaller than the wavelength, and a value for a range is a mean over photon energy.", "The lowest plasmon is taken as the first energy at which ε₁ rises through zero with an ε₂ under 2, or under 5 if that zero is sharp."], "values": {"unscreened_plasma_energy_of_free_electrons_eV": 5.32, "lowest_plasmon_eV": null, "interband_onset_eV": null, "reflectance_percent": {"450 nm": 63, "550 nm": 68, "633 nm": 69, "650 nm": 70}, "permittivity_at_633_nm": {"ε1": -14, "ε2": 21}, "interband_ε2": {"0.5 eV": 188, "0.75 eV": 74, "1 eV": 61, "1.25 eV": 44, "1.5 eV": 25, "2 eV": 21, "3 eV": 11, "5 eV": 6.5}, "plasmonic_quality_−ε1/ε2_at_633_nm": 0.66, "colour_CIELAB": {"L*": 86, "a*": 0, "b*": 4, "C*": 4}, "sunlight_absorbed_by_an_opaque_piece_percent": 26, "daylight_through_a_10_nm_film_percent": 20, "absorption_of_a_small_sphere_in_water_um2_per_um3": {"400 to 700 nm": 15, "700 to 1350 nm": 2.7}, "mean_interband_ε2_from_800_to_2500_nm": 67}, "structure": {"cell": {"a": 7.855}, "sites": [["Pt", "4a", 0, 0, 0], ["Pt", "24d", 0, 0.25, 0.25], ["Ga", "4b", 0.5, 0.5, 0.5]], "relaxed_in": "r²SCAN", "starting_structure": "a calculated one from the Alexandria database"}, "ground_state": {"method": "r²SCAN", "program": "dft", "energy_above_hull_meV_per_atom": 14, "magnetic_order": "none"}, "notes_on_the_results": {"notes": ["The mean ε₁ first rises through zero at 6.13 eV, but with an ε₂ of 5.1 that is too damped to count as a plasmon. The mean ε has no plasmon up to 24 eV.", "The mean ε₂ of the transitions between bands is already over 1 at 0.3 eV, the lowest energy that is looked at, so no onset is given.", "The absorption of a small sphere of it in water has no strong, clear peak between 0.5 and 5 eV, but rises to 79 μm² per μm³ by 5 eV. The sphere's plasmon needs ε₁ near −3.5 and a small ε₂."]}, "run_times": {"this_property": ["r²SCAN single point with independent-particle optics (8 atoms, 8×8×8 k-mesh, 145 bands, k·p interpolation between the k-points): 55 s on 4 vCPUs (AMD EPYC)."]}}